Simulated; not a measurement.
{"formula": "Ba5Ag4Zn", "space_group": "P4/mmm", "property": "electric field gradients and quadrupole couplings", "method": {"name": "r²SCAN", "program": "dft", "known_error": "In our tests on 74 crystals, 83 quadrupole couplings of various elements lay typically 10% from the measured ones, and within 25% four times in five, though small ones can be far off."}, "notes": ["The gradients are for atoms at rest. Vzz is the tensor's principal value of largest size. A coupling is the size of eQVzz/h, for the isotope's tabulated quadrupole moment Q (Stone, IAEA, INDC(NDS)-0833, 2021). A site's number counts its element's sites in the structure's order."], "caution": "Some of these results are doubtful; see the notes after them.", "values": {"sites": {"Ba1": {"Vzz_1e21_V_per_m2": -0.35, "asymmetry": 0.0, "isotope": "137Ba", "quadrupole_coupling_size_MHz": 2.02, "highest_NQR_line_MHz": 1.01}, "Ba2": {"Vzz_1e21_V_per_m2": 0.48, "asymmetry": 0.0, "isotope": "137Ba", "quadrupole_coupling_size_MHz": 2.71, "highest_NQR_line_MHz": 1.36}, "Ba3": {"Vzz_1e21_V_per_m2": 0.32, "asymmetry": 0.0, "isotope": "137Ba", "quadrupole_coupling_size_MHz": 1.85, "highest_NQR_line_MHz": 0.926}, "Ag1": {"Vzz_1e21_V_per_m2": 0.56, "asymmetry": 0.0}, "Ag2": {"Vzz_1e21_V_per_m2": -2.01, "asymmetry": 0.0}, "Zn": {"Vzz_1e21_V_per_m2": 0.79, "asymmetry": 0.0, "Vzz_axis": "along c", "isotope": "67Zn", "quadrupole_coupling_size_MHz": 2.33, "highest_NQR_line_MHz": 0.698}}}, "structure": {"cell": {"a": 4.08, "c": 20.395}, "sites": [["Ba", "1a", 0, 0, 0], ["Ba", "2g", 0, 0, 0.2001], ["Ba", "2g", 0, 0, 0.4014], ["Ag", "2h", 0.5, 0.5, 0.1003], ["Ag", "2h", 0.5, 0.5, 0.3], ["Zn", "1d", 0.5, 0.5, 0.5]], "relaxed_in": "r²SCAN", "starting_structure": "a calculated one from the Alexandria database"}, "ground_state": {"method": "r²SCAN", "program": "dft", "energy_above_hull_meV_per_atom": 40, "magnetic_order": "none"}, "notes_on_the_results": {"notes": ["At Zn, a coarser mesh of k-points changes the gradient by 6%.", "At Ba1, Ba2, Ba3, Ag1 and Ag2, a coarser mesh of k-points may change the gradient by up to a quarter, or by 0.04 × 10²¹ V/m² where it is small."]}, "run_times": {"this_property": ["r²SCAN single point with electric field gradients, 2 runs (10 atoms): 14 s (576 k-points) and 22 s (1,176 k-points) on 16 vCPUs (AMD EPYC)."]}}